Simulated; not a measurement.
{"material": "amorphous SiO₂/largely crystalline HfO₂ with an oxide layer of 50% Nb and 50% Sc, at 10.9×10¹⁴ cations/cm²", "family": "thinner and thicker dipole layers between amorphous silica and largely crystalline hafnia", "design": {"dopant": "Nb", "codopant": "Sc", "share": 50, "cations": 12}, "added_cations_1e14_per_cm2": {"Nb": 5.44, "Sc": 5.44}, "method": "Learned potentials made this structure. NEP89 quenched the two films, and PET-MAD relaxed them, and then, with every mass set to 25 u, melted the middle of the stack at 5000 K, held it at 3200 K for 4.5 ps, cooled it to 1400 K in 9 ps and then to 100 K, and relaxed it. r²SCAN at 500 eV (PAW, Γ point, dipole correction) then relaxed it for up to 12 steps, towards 0.12 eV/Å. Atoms tagged 0 stayed where the potentials put them, and those tagged 2 moved as one body. The undoped stacks' and crystalline oxides' values were calculated beforehand in the DFT code, with the same PAW files. A threshold shift is the vacuum step of a blank, which is the same stack with a layer of HfO₂, less this stack's. The blank's layer has as many cations as this one. What HSE06 adds to the blank is taken from a blank with eight. No cell was tested for whether bonds still join the silica to the hafnia.", "check_against_measurements": "At this dose the method failed its check. With La, Al and Y, mean shifts from the blank were 0.37 V off, where predicting no shift gives 0.29, though the three came out in the measured order. From the stack with no layer, which wasn't the check's zero, they were 0.20 V off. The measured values were interpolated or scaled from other doses, and the other elements and quantities are unchecked at this one. No measured shift was compared for Nb. Measured with Sc alone, in other stacks: −0.05 V for a whole film of its oxide, with fixed charge taken out (Adachi et al., ECS Transactions 11(4), 157, 2007).", "limits": "There is no silicon channel, gate metal or fixed charge, and the layer was put at the interface by hand. The potentials have no explicit long-range electrostatics. PET-MAD's energies favour large dipoles more than r²SCAN's do, so it probably exaggerates differences between layers. The slab's free faces can set its gap. The melt's height is fixed by an assumed volume for each oxide, which the added thickness mostly repeats.", "note": "This is one small glass. Its step scatters from glass to glass by 0.6 to 1.2 V, depending on the layer, so only the mean of many is a prediction. A state's shares are as the DFT code divides it among the atoms, and another division would give other shares.", "zero_of_the_shifts": "The blank only adds HfO₂ to HfO₂, which should shift nothing, yet its vacuum step lies 0.41 ± 0.05 V from that of the stack with no layer, for an unknown cause. So the zero of these shifts is unsure by about that much, and those from the blank were mostly more negative than the measured ones. This layer's mean shift is negative from the blank and positive from the stack with no layer, so the calculation doesn't show which way it moves a threshold.", "threshold_shift_of_all_cells_V": {"mean": -0.199, "standard_error": 0.065, "cells": 128, "mean_from_the_stack_with_no_layer": 0.211}, "r2SCAN": {"vacuum_step_hafnia_less_silica_eV": -1.649, "slab_gap_eV": 3.564, "highest_filled_state_shares": {"Si": 0.0, "O": 0.95, "Hf": 0.01, "Sc": 0.01, "Nb": 0.03}, "lowest_empty_state_shares": {"Si": 0.01, "O": 0.33, "Hf": 0.01, "Sc": 0.03, "Nb": 0.62}, "threshold_shift_V": 0.945, "largest_force_left_eV_per_angstrom": 0.091, "dopants": {"Nb": {"effective_coordination_number": 4.19, "oxygen_bond_angstrom": 1.884, "share_of_its_oxygens_on_Si": 0.28, "share_of_its_oxygens_on_Hf": 0.16}, "Sc": {"effective_coordination_number": 5.12, "oxygen_bond_angstrom": 2.089, "share_of_its_oxygens_on_Si": 0.15, "share_of_its_oxygens_on_Hf": 0.46}}, "Si_O_Si_bridges": 41, "oxygens_on_one_Si": 14, "O_O_bonds": 0}, "structure_from_the_learned_potentials": {"cell_angstrom": [10.5, 10.5, 31.0], "elements": "Si Si O O Si O Si O O O O O Si O O O Si O O O O Si O O Si O O O O O Si O O O O O O Si O O Si O O O Si O O O O O O Si O Si O O O Si O Si Si O Si Si Si Si Si O Si O Si O O O O Hf O Hf O O Hf O O Hf Hf Hf O Hf Hf O Hf O O O O O O O O Hf Hf O O O Hf Hf O Hf O O O O O Hf O O Hf Hf O O O Hf O O O O O Hf O O O Hf Hf O O O O Hf Hf Hf O O O O O Sc O O O Sc O O O O Sc O Nb O Nb O Nb Sc Sc Sc O Nb O Nb O O O O O O O O O Nb O O", "tags": "111011001010100101001111001110011000111011100111001000000111101000000110222122221111121121111222212122212212221121122211112111211122212211212121111111111111111111111111111111111111", "positions_angstrom": [[2.565, 5.978, 18.009], [10.142, 4.436, 11.577], [9.73, 7.615, 10.16], [8.092, 8.083, 7.963], [0.22, 2.843, 9.275], [0.329, 3.655, 18.108], [3.524, 4.917, 7.988], [3.116, 3.634, 7.044], [0.204, 9.069, 12.305], [4.098, 6.416, 5.496], [4.074, 3.106, 11.502], [0.769, 2.7, 6.067], [3.909, 7.437, 11.9], [2.774, 8.664, 6.466], [2.64, 6.227, 7.629], [7.771, 1.686, 9.764], [5.498, 5.743, 6.128], [0.409, 4.194, 10.165], [1.29, 6.825, 5.54], [4.812, 10.078, 6.06], [3.278, 0.544, 10.862], [4.466, 4.506, 10.78], [0.166, 5.883, 12.106], [1.291, 9.448, 9.932], [6.309, 0.128, 6.254], [5.06, 5.32, 7.635], [7.818, 8.43, 13.18], [4.146, 5.849, 11.609], [3.457, 4.558, 9.526], [6.863, 2.955, 7.698], [2.055, 2.389, 7.023], [5.188, 1.846, 9.533], [10.078, 9.1, 19.924], [10.346, 6.828, 7.881], [1.585, 2.335, 8.581], [8.13, 5.674, 8.976], [3.552, 8.368, 10.607], [8.854, 1.036, 10.727], [5.555, 1.026, 12.072], [6.619, 6.899, 6.072], [9.888, 2.706, 14.093], [10.244, 1.792, 10.392], [7.127, 6.729, 11.171], [3.594, 10.123, 8.495], [2.75, 7.057, 6.235], [8.536, 4.468, 11.304], [6.054, 4.489, 10.37], [9.168, 10.01, 10.367], [6.418, 1.572, 5.495], [9.166, 7.465, 5.64], [8.309, 1.207, 12.212], [3.431, 10.082, 6.889], [10.021, 4.987, 6.13], [7.791, 7.989, 6.355], [2.642, 0.963, 6.525], [6.151, 4.342, 5.521], [6.517, 0.387, 7.839], [6.759, 7.345, 12.637], [3.591, 7.258, 18.082], [2.912, 9.732, 9.954], [4.501, 1.611, 10.989], [9.66, 3.036, 8.05], [7.443, 5.323, 10.44], [9.029, 7.041, 8.802], [10.364, 6.546, 6.27], [6.956, 3.012, 6.064], [6.589, 1.735, 8.725], [8.534, 3.008, 5.668], [9.867, 3.431, 6.475], [8.288, 3.002, 14.073], [10.393, 9.013, 10.686], [7.341, 9.453, 5.802], [6.01, 7.374, 25.499], [8.403, 9.123, 23.492], [3.203, 0.373, 25.446], [3.595, 3.794, 19.632], [5.682, 2.124, 23.688], [9.82, 0.37, 23.977], [6.01, 0.374, 25.499], [3.153, 9.125, 23.489], [9.034, 7.142, 20.191], [5.823, 3.089, 13.961], [10.281, 3.848, 21.833], [1.133, 2.129, 21.514], [9.349, 3.88, 19.665], [7.154, 9.123, 25.076], [2.348, 5.824, 19.676], [6.375, 2.026, 21.385], [4.568, 7.374, 23.972], [5.27, 7.993, 12.545], [3.683, 7.407, 20.225], [9.183, 9.566, 15.73], [8.909, 7.488, 18.195], [5.682, 5.623, 23.687], [3.152, 2.125, 23.49], [0.761, 0.37, 25.502], [3.152, 5.627, 23.49], [2.479, 9.079, 19.982], [8.451, 3.875, 25.451], [6.307, 5.713, 21.47], [1.906, 5.621, 25.077], [6.01, 3.875, 25.501], [0.431, 9.122, 23.689], [4.956, 7.378, 21.898], [7.155, 5.623, 25.077], [1.906, 2.122, 25.077], [2.483, 1.586, 16.394], [7.155, 2.123, 25.077], [0.76, 3.872, 25.505], [3.201, 3.874, 25.445], [8.662, 4.809, 17.974], [2.327, 3.826, 21.281], [8.402, 2.125, 23.493], [10.323, 4.896, 16.578], [10.209, 0.388, 21.887], [3.202, 7.374, 25.448], [9.818, 7.371, 23.977], [4.569, 3.875, 23.973], [2.184, 7.337, 21.672], [7.436, 7.611, 21.322], [5.931, 3.845, 22.058], [1.173, 5.582, 21.501], [0.43, 5.622, 23.69], [4.749, 5.366, 20.285], [10.215, 7.376, 21.886], [5.039, 9.09, 19.949], [0.43, 2.122, 23.692], [3.679, 0.333, 20.066], [2.193, 0.429, 21.532], [10.488, 2.02, 19.887], [0.762, 7.372, 25.502], [1.907, 9.12, 25.076], [9.818, 3.871, 23.978], [2.674, 7.445, 12.964], [8.452, 7.374, 25.452], [8.452, 0.372, 25.45], [4.939, 0.392, 21.851], [6.208, 9.145, 21.574], [4.57, 0.375, 23.974], [1.049, 9.132, 21.432], [5.681, 9.124, 23.686], [7.947, 2.469, 20.216], [8.402, 5.626, 23.492], [7.935, 5.3, 20.412], [10.202, 1.098, 14.027], [1.062, 1.824, 17.887], [6.192, 6.982, 18.793], [1.189, 6.266, 17.245], [8.661, 5.712, 15.664], [9.067, 0.595, 20.148], [10.258, 7.684, 14.488], [6.153, 5.0, 16.622], [6.819, 7.719, 16.389], [6.854, 6.176, 13.788], [8.172, 7.581, 14.937], [6.52, 10.276, 17.669], [1.036, 6.675, 13.556], [1.182, 5.401, 14.759], [10.423, 9.738, 14.147], [7.399, 0.148, 21.136], [7.226, 6.177, 17.523], [5.254, 8.675, 17.554], [10.01, 9.128, 17.756], [6.984, 4.461, 14.897], [6.965, 0.449, 14.775], [7.726, 0.625, 16.628], [4.2, 9.19, 15.891], [6.799, 1.653, 13.391], [1.228, 10.08, 17.58], [1.548, 9.699, 14.857], [2.476, 1.96, 19.386], [10.399, 5.662, 19.985], [3.262, 4.516, 17.802], [7.493, 2.352, 16.712], [4.927, 2.232, 20.012], [3.873, 10.378, 18.098], [10.44, 3.182, 15.52], [2.827, 10.287, 16.508], [0.012, 3.398, 12.762], [9.212, 0.465, 18.026]]}, "structure_after_r2SCAN": {"cell_angstrom": [10.5, 10.5, 31.0], "elements": "Si Si O O Si O Si O O O O O Si O O O Si O O O O Si O O Si O O O O O Si O O O O O O Si O O Si O O O Si O O O O O O Si O Si O O O Si O Si Si O Si Si Si Si Si O Si O Si O O O O Hf O Hf O O Hf O O Hf Hf Hf O Hf Hf O Hf O O O O O O O O Hf Hf O O O Hf Hf O Hf O O O O O Hf O O Hf Hf O O O Hf O O O O O Hf O O O Hf Hf O O O O Hf Hf Hf O O O O O Sc O O O Sc O O O O Sc O Nb O Nb O Nb Sc Sc Sc O Nb O Nb O O O O O O O O O Nb O O", "tags": "111011001010100101001111001110011000111011100111001000000111101000000110222122221111121121111222212122212212221121122211112111211122212211212121111111111111111111111111111111111111", "positions_angstrom": [[2.798, 6.026, 17.96], [10.198, 4.528, 11.535], [9.741, 7.634, 10.148], [8.092, 8.083, 7.963], [0.229, 2.874, 9.267], [0.537, 3.691, 18.034], [3.524, 4.917, 7.988], [3.116, 3.634, 7.044], [0.286, 9.104, 12.264], [4.098, 6.416, 5.496], [4.09, 3.118, 11.516], [0.769, 2.7, 6.067], [3.986, 7.463, 11.879], [2.774, 8.664, 6.466], [2.64, 6.227, 7.629], [7.777, 1.689, 9.762], [5.498, 5.743, 6.128], [0.421, 4.257, 10.107], [1.29, 6.825, 5.54], [4.812, 10.078, 6.06], [3.318, 0.538, 10.885], [4.492, 4.511, 10.784], [0.242, 5.972, 12.062], [1.331, 9.447, 9.901], [6.309, 0.128, 6.254], [5.06, 5.32, 7.635], [7.909, 8.501, 13.109], [4.183, 5.871, 11.595], [3.482, 4.558, 9.528], [6.863, 2.955, 7.698], [2.055, 2.389, 7.023], [5.201, 1.851, 9.551], [10.338, 9.146, 19.868], [10.346, 6.828, 7.881], [1.585, 2.335, 8.581], [8.13, 5.674, 8.976], [3.605, 8.376, 10.585], [8.883, 1.054, 10.71], [5.599, 1.069, 12.108], [6.619, 6.899, 6.072], [10.025, 2.776, 14.029], [10.254, 1.851, 10.407], [7.148, 6.773, 11.13], [3.594, 10.123, 8.495], [2.75, 7.057, 6.235], [8.583, 4.546, 11.326], [6.088, 4.487, 10.401], [9.227, 10.042, 10.325], [6.418, 1.572, 5.495], [9.166, 7.465, 5.64], [8.363, 1.206, 12.207], [3.431, 10.082, 6.889], [10.021, 4.987, 6.13], [7.791, 7.989, 6.355], [2.642, 0.963, 6.525], [6.151, 4.342, 5.521], [6.517, 0.387, 7.839], [6.845, 7.411, 12.597], [3.823, 7.307, 18.041], [2.946, 9.74, 9.957], [4.531, 1.621, 11.019], [9.66, 3.036, 8.05], [7.461, 5.346, 10.445], [9.029, 7.041, 8.802], [10.364, 6.546, 6.27], [6.956, 3.012, 6.064], [6.589, 1.735, 8.725], [8.534, 3.008, 5.668], [9.867, 3.431, 6.475], [8.419, 3.025, 14.04], [10.431, 9.026, 10.655], [7.341, 9.453, 5.802], [6.322, 7.422, 25.457], [8.714, 9.171, 23.45], [3.514, 0.421, 25.405], [3.837, 3.835, 19.58], [5.993, 2.172, 23.646], [10.131, 0.418, 23.935], [6.321, 0.422, 25.458], [3.464, 9.172, 23.448], [9.293, 7.201, 20.148], [5.964, 3.187, 13.903], [10.554, 3.895, 21.796], [1.396, 2.18, 21.458], [9.586, 3.937, 19.604], [7.465, 9.171, 25.035], [2.587, 5.875, 19.628], [6.617, 2.073, 21.322], [4.88, 7.421, 23.931], [5.344, 8.024, 12.526], [3.926, 7.456, 20.178], [9.382, 9.702, 15.674], [9.15, 7.547, 18.152], [5.993, 5.671, 23.645], [3.464, 2.172, 23.448], [1.072, 0.418, 25.461], [3.464, 5.674, 23.448], [2.72, 9.128, 19.947], [8.762, 3.922, 25.409], [6.554, 5.763, 21.396], [2.217, 5.668, 25.036], [6.321, 3.922, 25.459], [0.742, 9.17, 23.648], [5.216, 7.428, 21.844], [7.466, 5.67, 25.036], [2.217, 2.169, 25.035], [2.701, 1.668, 16.382], [7.466, 2.17, 25.036], [1.072, 3.919, 25.463], [3.512, 3.921, 25.404], [8.889, 4.879, 17.921], [2.587, 3.881, 21.24], [8.714, 2.172, 23.451], [10.517, 4.952, 16.517], [10.476, 0.435, 21.84], [3.514, 7.422, 25.407], [10.129, 7.419, 23.936], [4.88, 3.922, 23.931], [2.448, 7.377, 21.64], [7.694, 7.669, 21.273], [6.189, 3.894, 21.997], [1.425, 5.629, 21.447], [0.742, 5.669, 23.649], [4.986, 5.4, 20.242], [10.478, 7.429, 21.838], [5.277, 9.137, 19.888], [0.741, 2.17, 23.65], [3.919, 0.384, 20.012], [2.457, 0.478, 21.504], [10.73, 2.077, 19.847], [1.073, 7.419, 25.46], [2.218, 9.168, 25.034], [10.129, 3.919, 23.936], [2.772, 7.505, 12.966], [8.763, 7.422, 25.41], [8.763, 0.42, 25.408], [5.2, 0.437, 21.805], [6.45, 9.194, 21.512], [4.881, 0.423, 23.932], [1.304, 9.182, 21.384], [5.992, 9.172, 23.645], [8.194, 2.519, 20.174], [8.714, 5.673, 23.45], [8.193, 5.351, 20.365], [10.388, 1.183, 13.919], [1.267, 1.856, 17.869], [6.448, 7.017, 18.784], [1.412, 6.304, 17.206], [8.849, 5.799, 15.607], [9.315, 0.647, 20.108], [10.421, 7.792, 14.48], [6.372, 5.077, 16.581], [7.037, 7.816, 16.365], [6.996, 6.252, 13.751], [8.328, 7.656, 14.857], [6.783, 10.338, 17.699], [1.136, 6.736, 13.515], [1.315, 5.46, 14.708], [10.614, 9.84, 14.098], [7.65, 0.195, 21.096], [7.457, 6.25, 17.475], [5.481, 8.773, 17.51], [10.244, 9.186, 17.703], [7.148, 4.531, 14.838], [7.066, 0.539, 14.815], [7.948, 0.702, 16.617], [4.445, 9.294, 15.837], [6.889, 1.693, 13.393], [1.473, 10.117, 17.524], [1.753, 9.814, 14.785], [2.705, 2.012, 19.367], [10.644, 5.71, 19.937], [3.487, 4.562, 17.758], [7.744, 2.424, 16.737], [5.176, 2.275, 19.956], [4.086, 10.43, 18.047], [10.582, 3.254, 15.452], [3.047, 10.368, 16.434], [0.116, 3.498, 12.705], [9.48, 0.526, 17.996]]}, "run_times": ["melt and quench of 2 cells with the learned potential PET-MAD, 64 runs (180 atoms): 2,268 to 5,567 s each on 4 vCPUs (AMD EPYC, Intel Xeon).", "r²SCAN relaxation, 128 runs (180 atoms): 93 to 1,139 s each on 16 vCPUs (AMD EPYC, Intel Xeon).", "HSE06 single point, 4 runs (180 atoms): 490 to 1,133 s each on 16 vCPUs (AMD EPYC, Intel Xeon)."]}